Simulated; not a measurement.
{"formula": "La3InB", "space_group": "Pm-3m", "property": "Bader charges", "method": {"name": "r²SCAN, with Bader's analysis of the density", "program": "our DFT code", "known_error": "In our tests on over 100 crystals, our DFT code's and VASP's mean charges of an element differed by 0.01 e in the median, and by about 0.3 e at most, in perchlorates, where our DFT code's match a calculation with all the electrons."}, "notes": ["A Bader charge is not an oxidation state: in a salt it's usually smaller, and in an alloy it also counts how the atoms share the space.", "Our own script averages the atoms' charges, and gives any maximum of the density on a bond between two like atoms of a non-metal or metalloid to those atoms.", "Electrons between the atoms, as in an electride, count as an atom's unless the density has a maximum there."], "values": {"mean_charges_e": {"La": 1.2, "In": -1.87, "B": -1.72}, "mean_basin_volumes_Å3": {"La": 27.3, "In": 51.2, "B": 19.8}}, "structure": {"cell": {"a": 5.348}, "sites": [["La", "3c", 0, 0.5, 0.5], ["In", "1a", 0, 0, 0], ["B", "1b", 0.5, 0.5, 0.5]], "relaxed_in": "r²SCAN", "starting_structure": "a calculated one from the Materials Project"}, "ground_state": {"method": "r²SCAN", "program": "our DFT code", "energy_above_hull_meV_per_atom": 196, "magnetic_order": "none"}, "run_times": {"this_property": ["Our DFT code, r²SCAN single point with Bader charges (5 atoms, 9×9×9 k-mesh): 19 s on 4 vCPUs (Intel Xeon)."]}}